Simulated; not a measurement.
{"formula": "Sc2GaF9", "space_group": "P-3m1", "property": "electronic permittivity and Born charges", "method": {"name": "HSE06 perturbation theory, with the ions held, on the structure from r²SCAN", "program": "dft", "known_error": "In our tests of HSE06 on 19 crystals without moments, the electronic permittivity was typically 2% from the measured one, and at worst 35% too low."}, "notes": ["The indices and the reflectance, at normal incidence, hold well below the gap and above the vibrations, and the polarisability is by Clausius and Mossotti's relation. A single permittivity is a mean over directions, and the single index and the reflectance follow from the mean electronic permittivity. The principal indices are listed lowest first, and the birefringence is their spread.", "Tensors have x along a and y in the plane of a and b, and a Born tensor is that of the atom at its site's listed position, with a row for each direction of the field. An element's sites are numbered in the structure's order.", "The structure's stability wasn't tested in HSE06.", "The remaining notes are on the crystal's structure and ground state.", "The gap of a halide in r²SCAN is typically 25 to 35% too narrow, by our tests."], "values": {"electronic_permittivity": 2.01, "refractive_index": 1.42, "principal_refractive_indices": [1.418, 1.418, 1.419], "birefringence": 0.001, "reflectance_below_the_gap": 0.03, "electronic_polarisability_Å3_per_formula_unit": 11.0, "electronic_permittivity_tensor": [[2.01, 0, 0], [0, 2.01, 0], [0, 0, 2.01]], "born_charges_e": [{"site": "Sc", "mean": 3.75, "tensor": [[3.75, 0, 0], [0, 3.75, 0], [0, 0, 3.76]]}, {"site": "Ga", "mean": 3.39, "tensor": [[3.39, 0, 0], [0, 3.39, 0], [0, 0, 3.4]]}, {"site": "F1", "mean": -1.26, "tensor": [[-0.66, 0, 0], [0, -1.86, -0.9], [0, -0.83, -1.28]]}, {"site": "F2", "mean": -1.19, "tensor": [[-1.44, 0.43, -0.6], [0.43, -0.94, 0.34], [-0.63, 0.36, -1.18]]}]}, "structure": {"cell": {"a": 5.568, "c": 6.831}, "sites": [["Sc", "2d", "1/3", "2/3", 0.3244], ["Ga", "1a", 0, 0, 0], ["F", "3f", 0.5, 0, 0.5], ["F", "6i", 0.1603, 0.8397, 0.1582]], "relaxed_in": "r²SCAN", "starting_structure": "a calculated one, made by putting other elements into a structure from the Materials Project or the Crystallography Open Database and relaxing it with the learned potential PET-OMat"}, "ground_state": {"method": "r²SCAN", "program": "dft", "energy_above_hull_meV_per_atom": 5, "magnetic_order": "none"}, "run_times": {"this_property": ["HSE06 single point (12 atoms, 18 k-points): 9 s on 16 vCPUs (Intel Xeon).", "HSE06 DFPT permittivity and Born charges with their ground state (12 atoms, 18 k-points, further k-points of its own for the field's response): 29 s on 16 vCPUs (Intel Xeon).", "Together these used 10 vCPU-minutes."]}}